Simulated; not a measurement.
{"formula": "BP", "space_group": "F-43m", "property": "a first look at the mean thermal expansion and, from orthorhombic up, each axis's", "method": {"name": "quasi-harmonic phonons in a learned potential, starting from the crystal as relaxed in r²SCAN", "program": "the learned potential PET-OMat", "settings": {"potential": "PET-OMat"}, "run_in": "PET-OMat", "by_quantity": ["bulk modulus: PET-OMat, Reuss's bound at 300 K, on a structure that the potential relaxed and DFT didn't", "Grüneisen parameter, linear thermal expansion: PET-OMat, quasi-harmonic to first order, on a structure that the potential relaxed and DFT didn't, at 300 K", "heat capacity: PET-OMat, quasi-harmonic to first order, at constant pressure, on a structure that the potential relaxed and DFT didn't, at 300 K", "mean linear thermal expansion: PET-OMat, quasi-harmonic to first order, on a structure that the potential relaxed and DFT didn't"], "in_general": "The potential, not DFT, relaxes the crystal, whose phonons are calculated with it pulled and pushed. Grüneisen's relation gives the expansion, at the volume of 0 K. A potential's phonons can change erratically with strain. Which axis expands most is often wrong. The potential gives the forces and stresses. Our own scripts relax the crystal and take its compliance and force constants by finite differences, phonopy interpolates those, and the scripts sum over the modes.", "caveats": ["This first-order formula was chosen here over the full quasi-harmonic one because it matched measured expansions better, and this crystal may have been among those compared."]}, "notes": ["Thermal expansion, quasi-harmonic to first order, in the learned potential PET-OMat, which learned PBE. The potential itself relaxed the crystal, to 11.75 Å³ per atom, and every value here is for that structure, which DFT didn't relax. The phonons are on a dense mesh, with the crystal pulled and pushed a little. It leaves out electrons, spins, defects, melting and other changes of phase, and any anharmonicity beyond the modes' shift with strain."], "values": {"mean_linear_thermal_expansion_at_300_K_by_a_learned_potential_in_10⁻⁶/K": 3.7, "mean_linear_thermal_expansion_from_300_to_1000_K_by_a_learned_potential_in_10⁻⁶/K": 5.9, "mean_Grüneisen_parameter_at_300_K_by_a_learned_potential": 0.78, "thermal_pressure_coefficient_at_300_K_by_a_learned_potential_in_MPa/K": 1.64, "Reuss_bulk_modulus_at_300_K_by_a_learned_potential_in_GPa": "146.8 (and 152.1 at 0 K without vibrations)", "heat_capacity_at_constant_pressure_at_300_K_by_a_learned_potential_in_J/(K·mol_of_atoms)": 15.0, "thermal_expansion_along_a_at_300_K_by_a_learned_potential_in_10⁻⁶/K": 3.7, "thermal_expansion_along_b_at_300_K_by_a_learned_potential_in_10⁻⁶/K": 3.7, "thermal_expansion_along_c_at_300_K_by_a_learned_potential_in_10⁻⁶/K": 3.7}, "structure": {"cell": {"a": 4.537}, "sites": [["B", "4a", 0, 0, 0], ["P", "4c", 0.25, 0.25, 0.25]], "relaxed_in": "r²SCAN", "starting_structure": "a measured one from the Crystallography Open Database"}, "notes_on_the_results": {"notes": ["At 300 K the mean linear coefficient is 3.7 × 10⁻⁶/K. The mean coefficient is 0.4 at 100 K, 2.0 at 200 K, 4.9 at 400 K, 5.6 at 500 K, 6.3 at 700 K, 6.8 at 1000 K and 7.0 at 1300 K, and averages 5.9 from 300 to 1000 K. The modes and the stiffness are kept as at 0 K, so a real crystal's coefficient usually rises further when hot.", "At 300 K the coefficient is the mean Grüneisen parameter, 0.78, times the heat capacity, 2.10 J/(K cm³), over three times the bulk modulus, 147.4 GPa by Reuss's bound, all at the volume that zero-point motion gives at 0 K. The first two multiply to the thermal pressure coefficient, by which the pressure rises at fixed volume: 1.64 MPa/K.", "The lowest third of the modes, at 275 cm⁻¹ on average and with 80% of their kinetic energy on P, have a Grüneisen parameter of 0.37, and add 0.9 × 10⁻⁶/K to the mean coefficient. For the middle third (559 cm⁻¹, 52% on P) those are 1.10 and 1.7, and for the highest (754 cm⁻¹, 82% on B) 1.23 and 1.2.", "Zero-point motion changes the static crystal's volume by +0.97%, and warming to 300 K by a further +0.13%. That takes the bulk modulus from the static crystal's 152.1 GPa to 146.8. The heat capacity at 300 K is 15.0 J/(K·mol of atoms) at constant volume, and 15.0 at constant pressure."]}, "run_times": {"this_calculation": ["The learned potential PET-OMat, relaxation (2 atoms): 10 s on 4 vCPUs (AMD EPYC).", "The learned potential PET-OMat, relaxation, and quasi-harmonic phonons in supercells (2-atom unit cell): 19 s on 4 vCPUs (AMD EPYC).", "Together these used 1.9 vCPU-minutes."]}}